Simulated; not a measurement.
{"formula": "CaZnSnF6", "space_group": "P312", "property": "spin–orbit splittings at the band edges", "method": {"name": "r²SCAN with spin–orbit coupling", "program": "dft", "known_error": "In our tests on 11 semiconductors with no atom heavier than tellurium, r²SCAN's split-off energies were typically 5% under the measured ones (in Carrier and Wei, arXiv:cond-mat/0403409), while its gaps are usually too narrow, and its spin splittings have had only one test against measurement (Sakano et al., arXiv:1205.3005)."}, "notes": ["The bands, and so the gap, were made self-consistent with spin–orbit coupling, with no atom moved.", "Coordinates of k are in the reciprocal axes of the conventional cell.", "The remaining notes are on the crystal's structure and ground state.", "The gap of a halide in r²SCAN is typically 25 to 35% too narrow, by our tests."], "values": {"r²SCAN_gap_without_the_coupling_eV": 3.95, "r²SCAN_gap_with_the_coupling_eV": 3.91, "valence_top_at": "near k = (0.67, −0.33, 0.25)", "conduction_bottom_at": "A", "valence_spin_splitting_meV": 0, "conduction_spin_splitting_meV": 0, "conduction_spin_splitting_coefficient_α_eV_Å": 0.08}, "structure": {"cell": {"a": 5.631, "c": 5.004}, "sites": [["Ca", "1a", 0, 0, 0], ["Zn", "1c", "1/3", "2/3", 0], ["Sn", "1f", "2/3", "1/3", 0.5], ["F", "6l", 0.0322, 0.3606, 0.2238]], "relaxed_in": "r²SCAN", "starting_structure": "a calculated one from the Alexandria database"}, "ground_state": {"method": "r²SCAN", "program": "dft", "energy_above_hull_meV_per_atom": 111, "magnetic_order": "none"}, "notes_on_the_results": {"notes": ["Without the coupling, neither edge is a threefold level that lies clear of the other bands, so no split-off energy is given.", "Spins at the valence edge: the band's two branches lie within 1 meV of each other. The edge is a valley away from the k-points at which time reversal makes them meet, so it has no linear coefficient.", "Spins at the conduction edge: the band's two branches lie within 1 meV of each other. Near A they part by 2αk, with a linear coefficient α of 0.08 eV Å across [0 0 1] and next to nothing along it. The spins point towards the point or away from it, in a radial pattern, one way where k lies along [0 0 1] and the other way where it lies across that. Their component along any one axis makes up at most 50% of their squared length, with each direction of k weighted by its splitting squared. Rashba's pattern makes up 0% of the spins' squared length, with the same weights."]}, "run_times": {"this_property": ["r²SCAN+SOC single point with band energies (9 atoms, 80 k-points, with a search for the band edges over many further k-points): 23 s on 16 vCPUs (AMD EPYC)."]}}